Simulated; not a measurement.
{"formula": "Ta2PdSe4S2", "space_group": "C2/m", "property": "relaxed structure and formation energy", "method": {"name": "r²SCAN+rVV10", "program": "dft", "known_error": "On layered crystals in our tests, it missed measured formation enthalpies by 0.08 eV per atom and volumes by 1.9% on average. Its competing phases and elements may have used any of our builds. Put on one zero, their energies agreed within 0.13 meV per atom in nine of ten, but about one magnetic run in fifty ended in another state."}, "notes": ["The values with spin–orbit coupling rest on a further run, with no atom moved. All the others leave it out.", "The hull is built from a list of measured and predicted phases of these elements, in the same method. Most of those were relaxed by a learned potential and then loosely by DFT, which in a few left the potential's cell as it was.", "In our tests the cohesive energies of 22 transition metals missed by 0.4 eV per atom on average, and a compound carries its elements' errors in proportion.", "The states at the Fermi level are averaged over about 0.1 eV.", "A label such as Se1 counts that element's sites, in the structure's order."], "structure": {"cell": {"a": 12.397, "b": 3.335, "c": 10.189, "beta": 114.81}, "sites": [["Pd", "2a", 0, 0, 0], ["Ta", "4i", 0.3232, 0, 0.7139], ["Se", "4i", 0.0031, 0, 0.2431], ["Se", "4i", 0.3399, 0, 0.4543], ["S", "4i", 0.2066, 0, 0.125]], "relaxed_in": "r²SCAN+rVV10", "before_relaxation": {"source": "a calculated one, made by putting other elements into a structure from the Materials Project or the Crystallography Open Database and relaxing it with the learned potential PET-OMat", "space_group": "C2/m", "cell": {"a": 14.258, "b": 3.384, "c": 10.712, "beta": 120.03}, "sites": [["Pd", "2a", 0, 0, 0], ["Ta", "4i", 0.3259, 0, 0.7133], ["Se", "4i", 0.019, 0, 0.2427], ["Se", "4i", 0.3282, 0, 0.457], ["S", "4i", 0.19, 0, 0.1274]]}}, "values": {"formation_energy_eV_per_atom": -0.851, "energy_above_hull_meV_per_atom": 6, "cohesive_energy_eV_per_atom": 5.08, "band_gap_eV": 0.0, "states_at_fermi_level_per_eV_per_atom": 0.16, "unenhanced_sommerfeld_coefficient_mJ_per_K2_per_mol_of_atoms": 0.37, "density_g_per_cm3": 7.37, "volume_Å3_per_atom": 21.24, "magnetic_order": "none", "formation_energy_with_spin_orbit_eV_per_atom": -0.847, "band_gap_with_spin_orbit_eV": 0.0, "states_at_fermi_level_with_spin_orbit_per_eV_per_atom": 0.16, "dimensions_of_bonding": 2, "is_polar": false, "nearest_neighbours_Å": {"Pd–S": 2.33, "Pd–Se": 2.46, "Ta–S": 2.47, "Ta–Se": 2.61}, "neighbours": {"Pd": "2 S at 2.33 Å, 2 Se at 2.46 Å and 4 Ta at 3.27 Å [PdS₂Se₂ square, angles 84 to 96°]", "Ta": "2 S at 2.47 Å, 5 Se (2 at 2.61, 2 at 2.63 and 1 at 2.74 Å) and 2 Pd at 3.27 Å", "Se1": "1 Pd at 2.46 Å and 2 Ta at 2.61 Å", "Se2": "3 Ta (2 at 2.63 and 1 at 2.74 Å)", "S": "1 Pd at 2.33 Å and 2 Ta at 2.47 Å"}, "shortest_distances_of_other_pairs_Å": {"Pd–Pd": 3.33, "Ta–Ta": 3.33}, "lowest_mixture_of_other_formulas": [{"formula": "Ta2PdSe6", "space_group": "C2/m", "share_of_atoms": 0.5, "formation_energy_eV_per_atom": -0.785, "structure_is_from": "the Materials Project"}, {"formula": "Ta2PdSe2S4", "space_group": "C2/m", "share_of_atoms": 0.5, "formation_energy_eV_per_atom": -0.926, "structure_is_from": "OQMD"}], "energy_above_that_mixture_meV_per_atom": 4}, "notes_on_the_results": {"notes": ["DFT reaches this structure both by itself and after a learned potential has taken the relaxation's first steps. No distortion of lower symmetry was looked for, except any that an order of spins or orbitals brings, so the crystal may be unstable against one.", "Through its 2 Se and 2 S, Pd shares edges with 4 Ta. Through its 5 Se and 2 S, Ta shares faces with 2 Ta, and edges with 2 Pd and 2 Ta.", "The strongest bonds, judged by their lengths, form layers, and the shortest contact between those is S–S at 3.57 Å.", "The formation energy is relative to fcc Pd (ferromagnetic in r²SCAN+rVV10, unlike the real metal; the moments lower that metal by about 10 meV per Pd atom), bcc Ta, trigonal Se and orthorhombic S₈.", "The crystal lies 6 meV per atom above another structure of this formula, one from OQMD in space group C2/m too but with its atoms arranged differently. That structure has a formation energy of −0.857 eV per atom and 21.5 Å³ per atom, and is listed with 9 atoms in its primitive cell. On its own mesh of k-points, that structure's gap is zero in r²SCAN+rVV10.", "No lower state came from starting with parallel spins.", "It has no gap, as the valence and conduction bands overlap, by at least 0.37 eV.", "With spin–orbit coupling it has no gap, as the valence and conduction bands overlap by at least 0.34 eV. Without it there is none, as they overlap by at least 0.37 eV. The two overlaps come from different k-points, so a change in them needn't all be the coupling's."]}, "run_times": {"relaxation_and_ground_state": ["The learned potential PET-MAD, first guess at the structure, which DFT may not use (9 atoms): 11 s on 4 vCPUs (AMD EPYC).", "r²SCAN+rVV10 single point, 3 runs (9 atoms): from 12 s to 19 s (both of those: 54 k-points, spin-polarised) on 4 vCPUs (AMD EPYC), summing to 46 s.", "r²SCAN+rVV10 single point, 2 runs (9 atoms, 225 k-points, spin-polarised, light settings): 6 to 10 s each on 16 vCPUs (AMD EPYC).", "r²SCAN+rVV10 relaxation, 4 runs (9 atoms): from 6 s (108 k-points, 5 steps) to 16 s (225 k-points, 8 steps) on 16 vCPUs (AMD EPYC), summing to 48 s.", "r²SCAN+rVV10 single point with band energies, 4 runs (9 atoms, 288 k-points): from 6 s (bands at 15 k-points) to 35 s (bands at 1,102 k-points) on 16 vCPUs (AMD EPYC), summing to 66 s.", "r²SCAN+rVV10 single point with density of states (9 atoms, 108 k-points, 864-point k-mesh for the density of states): 10 s on 16 vCPUs (AMD EPYC).", "r²SCAN+rVV10+SOC single point with density of states (9 atoms, 108 k-points, 864-point k-mesh for the density of states): 42 s on 16 vCPUs (AMD EPYC).", "r²SCAN+rVV10+SOC single point with band energies (9 atoms, 108 k-points, bands at 13 k-points): 15 s on 16 vCPUs (AMD EPYC).", "Together these used 56 vCPU-minutes."]}}